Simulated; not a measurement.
{"formula": "ScZr2", "space_group": "Cmcm", "property": "Bader charges", "method": {"name": "r²SCAN, with Bader's analysis of the density", "program": "our DFT code", "known_error": "In our tests on over 100 crystals, our DFT code's and VASP's mean charges of an element differed by 0.01 e in the median, and by about 0.3 e at most, in perchlorates, where our DFT code's match a calculation with all the electrons."}, "notes": ["A Bader charge is not an oxidation state: in a salt it's usually smaller, and in an alloy it also counts how the atoms share the space.", "Our own script averages the atoms' charges, and gives any maximum of the density on a bond between two like atoms of a non-metal or metalloid to those atoms.", "Electrons between the atoms, as in an electride, count as an atom's unless the density has a maximum there."], "structure": {"cell": {"a": 9.845, "b": 5.637, "c": 5.123}, "sites": [["Sc", "4c", 0, 0.1702, 0.25], ["Zr", "8g", 0.1685, 0.6657, 0.25]], "relaxed_in": "r²SCAN", "starting_structure": "a calculated one from the Open Quantum Materials Database"}, "values": {"mean_charges_e": {"Sc": 1.13, "Zr": -0.57}, "mean_basin_volumes_Å3": {"Sc": 14.3, "Zr": 28.4}}, "ground_state": {"method": "r²SCAN", "program": "our DFT code", "energy_above_hull_meV_per_atom": 8, "magnetic_order": "none"}, "run_times": {"this_property": ["Our DFT code, r²SCAN single point with Bader charges (6 atoms, 640 k-points): 31 s on 4 vCPUs (AMD EPYC)."]}}